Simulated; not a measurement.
{"material": "amorphous SiO₂/largely crystalline HfO₂ with an oxide layer of 75% Ge and 25% Al", "family": "dipole layers between amorphous silica and largely crystalline hafnia", "design": {"dopant": "Ge", "codopant": "Al", "share": 25}, "added_cations_1e14_per_cm2": {"Al": 1.81, "Ge": 5.44}, "method": "Learned potentials made this structure. NEP89 quenched the two films, and PET-MAD relaxed them, and then, with every mass set to 25 u, melted the middle of the stack at 5000 K, held it at 3200 K for 4.5 ps, cooled it to 1400 K in 9 ps and then to 100 K, and relaxed it. r²SCAN at 500 eV (PAW, Γ point, dipole correction) then relaxed it for up to 12 steps, towards 0.12 eV/Å. Atoms tagged 0 stayed where the potentials put them, and those tagged 2 moved as one body. The undoped stacks' and crystalline oxides' values were calculated beforehand in the DFT code, with the same PAW files. A threshold shift is the vacuum step of a blank, which is the same stack with a layer of HfO₂, less this stack's.", "check_against_measurements": "This method missed its check: for six elements, differences between mean shifts were 0.32 V off, where 0.25 was allowed and predicting no change gives 0.44. That supports a large change's direction, and not its size. The other quantities are unchecked. Measured with Al alone, in other stacks: +40 mV for each 10¹⁴/cm² (Suarez-Segovia et al., IEEE Electron Device Letters), and +0.12 V for 0.56 nm of its oxide (Zheng et al., IEEE Transactions on Electron Devices, 2022). No measured shift was compared for Ge.", "limits": "There is no silicon channel, gate metal or fixed charge, and the layer was put at the interface by hand. The potentials have no explicit long-range electrostatics. PET-MAD's energies favour large dipoles more than r²SCAN's do, so it probably exaggerates differences between layers. The slab's free faces can set its gap. The melt's height is fixed by an assumed volume for each oxide, which the added thickness mostly repeats.", "note": "This is one small glass. Its step scatters from glass to glass by 0.6 to 1.2 V, depending on the layer, so only the mean of many is a prediction. A state's shares are as the DFT code divides it among the atoms, and another division would give other shares.", "zero_of_the_shifts": "The blank only adds HfO₂ to HfO₂, which should shift nothing, yet its vacuum step lies 0.26 ± 0.05 V from that of the stack with no layer, for an unknown cause. So the zero of these shifts is unsure by about that much, and those from the blank were mostly more negative than the measured ones.", "threshold_shift_of_all_cells_V": {"mean": 0.017, "standard_error": 0.077, "cells": 126, "mean_from_the_stack_with_no_layer": 0.277}, "r2SCAN": {"vacuum_step_hafnia_less_silica_eV": -1.865, "slab_gap_eV": 4.03, "highest_filled_state_shares": {"O": 0.95, "Si": 0.01, "Hf": 0.04, "Ge": 0.01, "Al": 0.0}, "lowest_empty_state_shares": {"O": 0.41, "Si": 0.0, "Hf": 0.58, "Ge": 0.01, "Al": 0.0}, "threshold_shift_V": 0.694, "largest_force_left_eV_per_angstrom": 0.172, "dopants": {"Al": {"effective_coordination_number": 3.85, "oxygen_bond_angstrom": 1.769, "share_of_its_oxygens_on_Si": 0.0, "share_of_its_oxygens_on_Hf": 0.57}, "Ge": {"effective_coordination_number": 3.92, "oxygen_bond_angstrom": 1.748, "share_of_its_oxygens_on_Si": 0.35, "share_of_its_oxygens_on_Hf": 0.35}}, "Si_O_Si_bridges": 44, "oxygens_on_one_Si": 8, "O_O_bonds": 0}, "structure_from_the_learned_potentials": {"cell_angstrom": [10.5, 10.5, 29.0], "elements": "O O O O O Si Si O O O O O O O Si O O Si O O O Si Si Si Si O O Si O O O Si O Si O O O O O O O Si O O O Si O Si O O Si Si O O Si O Si O O Si Si O O O Si O Si O O Si O Si Hf Hf Hf Hf Hf O O O O Hf O O Hf O Hf Hf Hf O O O O Hf O Hf O O O O O O O O O O O O O O O Hf Hf O Hf O Hf O O O Hf O Hf O O O O Hf O Hf O Hf Hf Hf O O O O O O O O O Hf Ge O O O O O Ge Ge O Al O O O O O Ge Ge O O O O Ge Al", "tags": "11101111001111100001111010001011000001101101100001000001001011000110000121212121212221212211122211122221221121121221221211112211111121221221221111111111111111111111111", "positions_angstrom": [[1.625, 7.585, 10.523], [5.201, 5.396, 11.729], [2.348, 4.527, 10.016], [6.349, 4.383, 5.833], [6.845, 9.05, 9.279], [0.067, 7.596, 11.055], [8.919, 5.631, 12.383], [5.648, 8.082, 11.401], [3.03, 7.819, 6.185], [0.044, 4.913, 8.563], [10.424, 0.157, 10.195], [7.918, 1.618, 11.807], [10.319, 2.091, 12.126], [7.606, 6.458, 11.912], [2.852, 9.748, 12.452], [4.617, 9.996, 6.354], [5.6, 1.878, 5.839], [1.66, 4.864, 8.62], [2.139, 3.711, 7.587], [10.136, 6.074, 11.394], [7.903, 9.472, 11.66], [6.377, 1.786, 11.446], [2.436, 8.703, 9.57], [7.954, 4.515, 6.097], [6.196, 6.554, 11.131], [3.749, 8.804, 8.534], [10.024, 2.492, 7.519], [2.183, 3.877, 5.967], [6.422, 2.726, 10.105], [4.959, 3.397, 7.913], [1.553, 0.236, 12.44], [9.009, 2.741, 11.462], [3.728, 3.622, 5.537], [8.817, 10.15, 6.233], [9.662, 0.844, 5.502], [1.021, 2.878, 5.371], [1.15, 9.013, 8.532], [3.11, 3.486, 12.197], [6.42, 6.497, 9.494], [2.187, 6.271, 8.025], [8.538, 4.091, 12.144], [2.77, 3.105, 10.661], [5.723, 0.973, 8.312], [9.654, 8.229, 9.848], [3.072, 9.564, 10.83], [6.803, 7.678, 8.384], [1.872, 5.429, 5.558], [10.202, 9.527, 9.016], [5.679, 7.827, 7.215], [2.602, 8.406, 13.349], [5.149, 3.364, 6.285], [10.038, 2.383, 5.891], [9.385, 9.998, 7.735], [8.171, 4.303, 7.713], [5.798, 0.552, 6.73], [3.979, 2.299, 9.976], [9.48, 3.697, 8.461], [8.848, 3.365, 5.351], [1.613, 2.038, 10.41], [4.233, 8.568, 7.02], [6.523, 9.365, 10.856], [9.217, 3.04, 9.889], [7.244, 10.468, 6.35], [8.555, 5.945, 5.581], [9.135, 7.288, 6.3], [3.295, 9.667, 15.762], [5.277, 2.336, 9.047], [8.223, 7.359, 7.659], [0.26, 7.228, 6.478], [1.817, 6.752, 6.513], [8.934, 8.699, 5.499], [0.731, 1.04, 11.304], [1.059, 1.362, 23.213], [4.237, 4.859, 19.101], [3.654, 3.113, 22.128], [1.851, 7.457, 19.223], [8.902, 6.612, 22.105], [3.631, 3.053, 19.961], [2.537, 4.861, 21.832], [4.922, 0.924, 17.754], [7.782, 4.863, 21.82], [7.542, 4.941, 19.481], [5.025, 3.117, 23.601], [7.467, 10.107, 23.638], [6.319, 1.361, 23.224], [9.6, 10.24, 19.611], [3.655, 6.614, 22.125], [8.631, 2.387, 18.256], [8.9, 10.112, 22.104], [2.211, 3.11, 23.649], [4.641, 4.181, 17.251], [7.898, 8.25, 14.169], [4.08, 1.862, 15.306], [6.319, 4.862, 23.221], [10.269, 3.112, 23.58], [1.063, 4.86, 23.215], [8.695, 2.96, 15.055], [7.312, 6.084, 16.001], [6.086, 10.238, 15.469], [5.064, 1.369, 21.642], [5.064, 8.363, 21.641], [7.468, 6.613, 23.636], [2.21, 6.613, 23.641], [7.122, 1.256, 18.966], [7.783, 8.362, 21.817], [10.311, 1.366, 21.623], [5.304, 8.812, 17.618], [2.912, 8.088, 17.812], [10.312, 8.366, 21.625], [4.898, 7.595, 14.862], [4.291, 10.09, 19.888], [6.321, 8.36, 23.22], [6.707, 7.855, 15.62], [7.467, 3.114, 23.638], [1.063, 8.364, 23.212], [3.704, 6.743, 20.067], [3.652, 10.116, 22.124], [5.023, 10.116, 23.596], [7.054, 9.192, 19.441], [2.208, 10.113, 23.645], [3.376, 10.004, 17.971], [8.551, 6.662, 19.939], [5.221, 1.751, 19.567], [6.004, 3.617, 19.498], [10.27, 6.614, 23.579], [5.023, 6.614, 23.601], [2.324, 5.528, 18.352], [5.403, 8.141, 19.521], [0.487, 1.436, 15.679], [8.844, 4.873, 15.633], [5.942, 6.206, 19.067], [8.937, 8.389, 18.899], [8.9, 3.113, 22.105], [0.776, 0.774, 19.687], [2.536, 1.365, 21.83], [10.312, 4.861, 21.627], [0.117, 7.56, 18.365], [2.538, 8.366, 21.831], [5.062, 4.867, 21.642], [2.181, 1.124, 18.015], [10.267, 10.118, 23.578], [7.783, 1.362, 21.826], [8.098, 4.185, 17.691], [6.741, 10.336, 17.506], [9.329, 1.344, 15.215], [5.652, 2.6, 12.643], [2.235, 3.654, 16.276], [8.005, 8.686, 17.125], [8.69, 3.276, 20.048], [0.0, 5.073, 16.578], [3.208, 7.926, 14.945], [3.981, 3.526, 15.796], [0.123, 2.263, 18.364], [1.3, 2.236, 16.951], [2.282, 6.622, 15.565], [8.402, 0.934, 16.735], [9.291, 5.758, 13.924], [9.197, 0.177, 13.958], [1.788, 9.615, 19.529], [4.672, 4.052, 12.739], [8.832, 9.207, 13.093], [5.799, 0.311, 11.072], [4.502, 4.493, 14.427], [10.288, 8.463, 12.429], [4.112, 0.007, 13.2], [4.501, 0.219, 14.891], [1.678, 5.414, 16.684]]}, "structure_after_r2SCAN": {"cell_angstrom": [10.5, 10.5, 29.0], "elements": "O O O O O Si Si O O O O O O O Si O O Si O O O Si Si Si Si O O Si O O O Si O Si O O O O O O O Si O O O Si O Si O O Si Si O O Si O Si O O Si Si O O O Si O Si O O Si O Si Hf Hf Hf Hf Hf O O O O Hf O O Hf O Hf Hf Hf O O O O Hf O Hf O O O O O O O O O O O O O O O Hf Hf O Hf O Hf O O O Hf O Hf O O O O Hf O Hf O Hf Hf Hf O O O O O O O O O Hf Ge O O O O O Ge Ge O Al O O O O O Ge Ge O O O O Ge Al", "tags": "11101111001111100001111010001011000001101101100001000001001011000110000121212121212221212211122211122221221121121221221211112211111121221221221111111111111111111111111", "positions_angstrom": [[1.651, 7.516, 10.462], [5.185, 5.363, 11.619], [2.348, 4.519, 10.013], [6.349, 4.383, 5.833], [6.83, 9.056, 9.25], [0.085, 7.517, 10.963], [8.918, 5.611, 12.287], [5.643, 8.068, 11.369], [3.03, 7.819, 6.185], [0.044, 4.913, 8.563], [10.364, 0.157, 10.196], [7.908, 1.598, 11.788], [10.307, 2.14, 12.113], [7.593, 6.442, 11.872], [2.799, 9.778, 12.386], [4.617, 9.996, 6.354], [5.6, 1.878, 5.839], [1.66, 4.864, 8.62], [2.139, 3.711, 7.587], [10.103, 5.994, 11.24], [7.925, 9.451, 11.573], [6.365, 1.754, 11.439], [2.43, 8.68, 9.538], [7.954, 4.515, 6.097], [6.186, 6.543, 11.087], [3.749, 8.804, 8.534], [10.024, 2.492, 7.519], [2.183, 3.877, 5.967], [6.37, 2.725, 10.123], [4.959, 3.397, 7.913], [1.504, 0.257, 12.402], [8.975, 2.742, 11.449], [3.728, 3.622, 5.537], [8.817, 10.15, 6.233], [9.662, 0.844, 5.502], [1.021, 2.878, 5.371], [1.15, 9.013, 8.532], [3.104, 3.417, 12.15], [6.42, 6.486, 9.462], [2.187, 6.271, 8.025], [8.467, 4.069, 12.158], [2.736, 3.068, 10.613], [5.723, 0.973, 8.312], [9.667, 8.197, 9.795], [3.011, 9.577, 10.78], [6.803, 7.678, 8.384], [1.872, 5.429, 5.558], [10.202, 9.527, 9.016], [5.679, 7.827, 7.215], [2.556, 8.426, 13.26], [5.149, 3.364, 6.285], [10.038, 2.383, 5.891], [9.385, 9.998, 7.735], [8.171, 4.303, 7.713], [5.798, 0.552, 6.73], [3.93, 2.249, 9.927], [9.48, 3.697, 8.461], [8.848, 3.365, 5.351], [1.553, 2.037, 10.352], [4.233, 8.568, 7.02], [6.518, 9.348, 10.827], [9.181, 3.049, 9.885], [7.244, 10.468, 6.35], [8.555, 5.945, 5.581], [9.135, 7.288, 6.3], [3.42, 9.621, 15.643], [5.252, 2.324, 9.04], [8.223, 7.359, 7.659], [0.26, 7.228, 6.478], [1.817, 6.752, 6.513], [8.934, 8.699, 5.499], [0.68, 1.06, 11.276], [1.384, 1.265, 22.928], [4.422, 4.758, 18.891], [3.978, 3.016, 21.843], [2.052, 7.473, 19.19], [9.227, 6.516, 21.82], [3.871, 2.944, 19.708], [2.862, 4.764, 21.548], [5.097, 0.784, 17.495], [8.107, 4.766, 21.535], [7.714, 4.861, 19.31], [5.349, 3.02, 23.317], [7.791, 10.01, 23.353], [6.643, 1.264, 22.939], [9.738, 10.123, 19.446], [3.979, 6.517, 21.84], [8.74, 2.413, 17.84], [9.225, 10.015, 21.819], [2.536, 3.013, 23.364], [4.71, 4.098, 17.048], [7.935, 8.224, 14.065], [3.897, 1.834, 15.236], [6.644, 4.765, 22.937], [10.593, 3.015, 23.295], [1.388, 4.763, 22.93], [9.018, 2.855, 15.279], [7.253, 5.894, 15.672], [6.187, 10.413, 15.191], [5.388, 1.272, 21.358], [5.389, 8.266, 21.356], [7.792, 6.516, 23.351], [2.534, 6.516, 23.357], [7.318, 1.196, 18.592], [8.108, 8.265, 21.532], [10.636, 1.269, 21.338], [5.658, 8.612, 17.124], [3.475, 8.066, 18.01], [10.636, 8.269, 21.34], [4.957, 7.567, 14.531], [4.512, 10.068, 19.63], [6.645, 8.263, 22.935], [6.71, 7.694, 15.461], [7.792, 3.017, 23.353], [1.388, 8.266, 22.928], [3.951, 6.588, 19.861], [3.977, 10.019, 21.84], [5.348, 10.019, 23.312], [7.171, 9.067, 19.107], [2.533, 10.016, 23.361], [3.505, 10.045, 17.754], [8.819, 6.554, 19.661], [5.464, 1.628, 19.29], [6.207, 3.516, 19.211], [10.594, 6.517, 23.294], [5.348, 6.517, 23.316], [2.426, 5.562, 18.243], [5.463, 8.029, 19.094], [0.806, 1.235, 15.378], [8.949, 4.877, 15.49], [6.133, 6.112, 18.791], [9.09, 8.292, 18.63], [9.225, 3.016, 21.82], [0.855, 0.755, 19.384], [2.86, 1.268, 21.545], [10.636, 4.764, 21.342], [0.432, 7.675, 18.177], [2.863, 8.269, 21.547], [5.386, 4.77, 21.357], [2.345, 1.165, 17.818], [10.592, 10.021, 23.294], [8.107, 1.265, 21.542], [8.216, 4.271, 17.484], [6.977, 10.229, 17.164], [9.616, 1.189, 15.052], [5.646, 2.571, 12.647], [2.221, 3.727, 16.116], [8.244, 8.532, 16.849], [8.915, 3.141, 19.722], [0.031, 5.312, 16.461], [3.3, 7.926, 14.771], [3.951, 3.535, 15.617], [0.209, 2.174, 17.977], [1.465, 2.168, 16.662], [2.407, 6.718, 15.575], [8.712, 0.691, 16.528], [9.409, 5.756, 13.788], [9.298, 0.149, 13.73], [1.951, 9.651, 19.283], [4.666, 4.028, 12.625], [8.871, 9.136, 12.978], [5.79, 0.286, 11.061], [4.48, 4.521, 14.287], [10.314, 8.36, 12.344], [4.071, 0.038, 13.087], [4.549, 0.274, 14.742], [1.718, 5.496, 16.615]]}, "run_times": ["melt and quench of 2 cells with the learned potential PET-MAD, 64 runs (167 atoms): 1,915 to 5,042 s each on 4 vCPUs (AMD EPYC, Intel Xeon).", "r²SCAN relaxation, 128 runs (167 atoms): 102 to 1,306 s each on 16 vCPUs (AMD EPYC, Intel Xeon).", "HSE06 single point, 4 runs (167 atoms): 376 to 426 s each on 16 vCPUs (AMD EPYC)."]}